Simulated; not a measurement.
{"title": "Diffusion of Nb through RhAl, by Rh vacancies", "series": ["Guests in RhAl, on the Rh site", "Nb in intermetallic compounds, on a host atom's site"], "method": "Plane-wave PAW DFT in our DFT code, in a neutral periodic cell of the ideal crystal, of fixed size, at 0 K, with no zero-point energy or spin–orbit coupling. The learned potential PET-OMat-S 1.0 proposed starting structures, and gives none of the values. r²SCAN relaxed them with quicker settings: a 2×2×2 k-mesh, a smearing of 0.2 eV, coarser grids, larger cores for a host's late metals, and plane waves that fade out around 390 eV. r²SCAN's energies are single points at those structures, on a 8×8×8 mesh (interpolated from a coarser one) with that cutoff at 450 eV and a search for lower electronic and magnetic states, and are extrapolated from a smearing of 0.1 eV to none. PBEsol, RPBE and optB86b-vdW gave single points on the coarse mesh, with spin only where r²SCAN has moments and with those structures stretched to each one's own lattice, and take r²SCAN's correction for the mesh.", "search": "The potential found 8 forms and tried 32 paths between them. r²SCAN then made 11 relaxations, screened the saddles that could matter by single points, and made 5 climbing-image elastic bands, from bent starts. No saddle's vibrations were calculated. The search allows one vacancy, within 5.4 Å of the guest, and at most one host atom on a wrong site, so it leaves out clusters of vacancies. This is diffusion through the perfect lattice, while in a real film grain boundaries are often much faster.", "definitions": "The migration barrier is the highest saddle of the lowest path found on which the guest can travel without end, over the defect's lowest form. The pair has to travel as a whole, so the vacancy must also get round the guest, or leave it and come back. A binding energy is positive where the two attract. The activation energies are the highest saddle over the lone guest on its site, with and without the cost of making the vacancy, and hold at low temperature while few guests are paired. But where a vacancy costs less than the binding energy, most guests on these sites are paired in equilibrium, so the one with equilibrium vacancies counts from the pair, and equals the migration barrier. Clusters aren't allowed for. A guest that prefers another sort of site has to pay that difference too. A removed host atom goes to a reservoir at either of two limits. Each is where the host meets that pure element (face-centred cubic Rh; face-centred cubic Al) or, if that comes first, where the other element's vacancies cost nothing. Each method has its own limits, which are named as in r²SCAN. These are outer bounds, which ignore antisites, the host's other compounds and any that the guest would form. A relaxation volume is by how much the defect would swell a free crystal, and directions are on the conventional cell's three axes.", "known_errors": "Against measurements, the main method's activation energies with equilibrium vacancies, taken at a pure element's chemical potential or midway between the two and not at these records' narrower limits, were 51% off on average (2.25 eV, and at worst 101% too high, for Mo in MoSi₂) for 10 cases in TiC, ZrC, NbC, NiAl, MoSi₂, TiSi₂, CoSi₂ and TiN, and 9 were too high. That misses our mark for the values. The other functionals erred alike. The cell's size and the search's limits explain a part. The rest, which wasn't tested, is probably that real samples are off stoichiometry, and diffuse by clusters of defects or along boundaries. So diffusion in a real film may be many decades faster. The barrier wasn't checked apart from the other terms. In tests, a final mesh 1.6 times as dense moved 9 barriers by 0.01 eV on average (0.4% of their size, and 0.03 eV at most), and 21 vacancies' formation energies by 0.03 eV on average (1.4% of their size, and 0.13 eV at most). Cells of twice the size moved 14 barriers by 0.09 eV on average (3.0% of their size, and 0.39 eV at most), and 12 vacancies' formation energies by 0.07 eV on average (2.3% of their size, and 0.29 eV at most). VASP in our DFT code's place moved 7 barriers by 0.01 eV on average (0.3% of their size, and 0.02 eV at most), and 4 vacancies' formation energies by 0.01 eV on average (0.3% of their size, and 0.02 eV at most). The search can miss a lower path or form. Of 53 routes that a test searched again, twice as hard and with other potentials, 4 ended with a saddle or a resting form over 0.1 eV lower, and 2 with one that much higher, by up to 23% of the barrier. Binding energies are less sure in proportion. The denser mesh moved 7 of them by 0.03 eV on average (9% of their size, and 0.06 eV at most), and the larger cells moved 10 by 0.04 eV (10%, and 0.14 eV at most).", "doubts": ["Some of these results are doubtful; see the notes after them."], "host": {"name": "RhAl", "structure": "CsCl type", "space_group": "Pm-3m (221)", "r²SCAN lattice constants, Å": [2.979, 2.979, 2.979], "r²SCAN bulk modulus, GPa": 213, "supercell": "108 sites, at least 12.64 Å from their images", "formation energy, eV per atom": {"r²SCAN": -1.16, "PBEsol": -1.09, "RPBE": -1.06, "optB86b-vdW": -1.07}, "r²SCAN mean Bader charges, e": {"Rh": -2.15, "Al": 2.15}, "r²SCAN chemical potentials, in eV from the pure elements'": {"Rh-rich (where Al vacancies cost nothing)": {"Rh": -0.2, "Al": -2.13}, "Al-rich (where Rh vacancies cost nothing)": {"Rh": -1.98, "Al": -0.34}}}, "values": {"migration barrier, eV": {"r²SCAN": 3.67, "PBEsol": 3.56, "RPBE": 3.22, "optB86b-vdW": 3.37}, "vacancy's formation energy, eV": {"against pure Rh": {"r²SCAN": 1.98, "PBEsol": 1.94, "RPBE": 1.82, "optB86b-vdW": 1.85}, "Rh-rich (where Al vacancies cost nothing)": {"r²SCAN": 1.78, "PBEsol": 1.94, "RPBE": 1.59, "optB86b-vdW": 1.73}, "Al-rich (where Rh vacancies cost nothing)": {"r²SCAN": 0.0, "PBEsol": 0.0, "RPBE": 0.0, "optB86b-vdW": 0.0}}, "activation energy with equilibrium vacancies, eV": {"Rh-rich (where Al vacancies cost nothing)": {"r²SCAN": 5.32, "PBEsol": 5.4, "RPBE": 4.72, "optB86b-vdW": 5.02}, "Al-rich (where Rh vacancies cost nothing)": {"r²SCAN": 3.67, "PBEsol": 3.56, "RPBE": 3.22, "optB86b-vdW": 3.37}}, "binding energy of the lowest pair, eV": {"r²SCAN": 0.13, "PBEsol": 0.1, "RPBE": 0.08, "optB86b-vdW": 0.08}, "activation energy at a fixed concentration of vacancies, eV": {"r²SCAN": 3.54, "PBEsol": 3.46, "RPBE": 3.14, "optB86b-vdW": 3.29}, "r²SCAN binding energy of a pair 5.16 Å apart, eV": 0.04, "the path's highest hop that moves the guest": {"in which": "the guest moves 3.08 Å", "its top over the lowest pair, eV": {"r²SCAN": 2.56, "PBEsol": 2.65, "RPBE": 2.47, "optB86b-vdW": 2.58}}, "directions": "That barrier is for travel in all three dimensions.", "agreement": "r²SCAN, PBEsol, RPBE and optB86b-vdW put the migration barrier from 3.22 to 3.67 eV, a spread of 12% of r²SCAN's value."}, "rates": {"about": "Each is log₁₀ of a rate in s⁻¹, as ν exp(−E/kT) with that functional's energy. ν is 4.2 THz, the frequency in a sine-shaped well of the limiting hop's r²SCAN height, length and mass. That leaves out the entropy and the number of equivalent hops, which can add two or more decades, and an error of 0.1 eV is 0.75 decades at 400 °C.", "one pair's passages over the highest saddle": {"100 °C": {"r²SCAN": -37.0, "PBEsol": -35.5, "RPBE": -30.9, "optB86b-vdW": -32.9}, "400 °C": {"r²SCAN": -14.9, "PBEsol": -14.1, "RPBE": -11.5, "optB86b-vdW": -12.6}, "800 °C": {"r²SCAN": -4.6, "PBEsol": -4.1, "RPBE": -2.5, "optB86b-vdW": -3.2}}}, "the lowest form, in r²SCAN": {"form": "The guest is on a site of Rh, 0.04 Å from its centre. Empty site: Rh (4.2 Å from the guest).", "guest's nearest atoms' distances, Å": {"Al": [2.65, 2.65, 2.65, 2.65, 2.66, 2.66, 2.67, 2.67], "Rh": [2.98, 2.99, 3.0, 3.0, 3.03, 3.03]}, "guest's Bader charge, e": -0.32, "guest's Bader volume, Å³": 18.2, "guest's moment, μB": 1.23, "relaxation volume, Å³": 3.3, "guest's moment in the other methods, μB": {"PBEsol": 0.0, "RPBE": 0.0, "optB86b-vdW": 0.0}, "atoms around the guest (x y z from it, Å)": "Al 1.51 -1.53 -1.56; Al 1.51 1.53 -1.56; Al -1.56 1.53 1.50; Al -1.56 -1.53 1.50; Al 1.57 1.45 1.58; Al 1.58 -1.45 1.58; Al -1.55 -1.52 -1.56; Al -1.55 1.52 -1.56; Rh 2.98 0.00 -0.06; Rh -0.07 0.00 2.99; Rh -0.02 -2.99 -0.02; Rh -0.02 3.00 -0.02; Rh -3.03 0.00 -0.03; Rh -0.03 0.00 -3.03"}, "the highest saddle, in r²SCAN": {"on a hop in which": "an atom of Rh moves 3.07 Å", "that atom's nearest atoms' distances, Å": {"Al": [2.33, 2.33, 2.34, 2.34]}, "guest's nearest atoms' distances, Å": {"Al": [2.62, 2.62, 2.64, 2.64, 2.64, 2.64, 2.67, 2.67], "Rh": [2.95, 3.05, 3.05, 3.05, 3.05, 3.26]}, "guest's Bader charge, e": -0.74, "guest's Bader volume, Å³": 20.0, "guest's moment, μB": 0.79, "relaxation volume, Å³": 9.6, "atoms around the guest (x y z from it, Å)": "Al -1.52 1.47 1.54; Al -1.52 -1.47 1.54; Al 1.49 1.71 1.34; Al 1.49 -1.71 1.34; Al 1.47 -1.53 -1.57; Al 1.47 1.53 -1.57; Al -1.56 -1.51 -1.55; Al -1.56 1.51 -1.55; Rh 2.95 0.00 -0.03; Rh -3.05 0.00 -0.03; Rh -0.06 0.00 -3.05; Rh -0.07 -3.05 -0.05; Rh -0.07 3.05 -0.05; Rh 1.44 0.00 2.93"}, "path": {"about": "Energies here are r²SCAN's with the quicker settings, over form A, which is the lowest with the final ones. These hops can be repeated without end, and each round advances the guest by 1.72 Å along [1 -1 -1] on average.", "forms": {"A": {"energy, eV": 0.0, "form": "The guest is on a site of Rh, 0.04 Å from its centre. Empty site: Rh (4.2 Å from the guest)."}, "B": {"energy, eV": 0.68, "form": "The guest is on a site of Rh, 0.05 Å from its centre. Empty site: Rh (3.0 Å from the guest)."}}, "hops": [{"from": "A", "to": "B", "in which": "an atom of Rh moves 3.07 Å", "top, eV": 3.58}, {"from": "B", "to": "B", "in which": "the guest moves 3.08 Å", "top, eV": 2.56}, {"from": "B", "to": "A", "in which": "an atom of Rh moves 3.07 Å", "top, eV": 3.58}]}, "notes_on_the_results": {"doubts": ["A host atom's hop limits the path, and atoms can take wrong sites well under its top. Cycles with two host atoms on wrong sites weren't tried, so the barrier is an upper bound."]}, "run_times": ["r²SCAN relaxation of the perfect supercell, in our DFT code (108 atoms): 87 s on 16 vCPUs (AMD EPYC).", "r²SCAN single points at the full cutoff, on the fine mesh with a search for lower electronic states, and on the coarse mesh, in our DFT code, 8 runs (107 to 108 atoms): 29 to 45 s each on one H100.", "single points in PBEsol, RPBE, optB86b-vdW, in our DFT code, 4 runs (107 to 108 atoms): 11 to 113 s each on one H100.", "relaxations of a reference crystal or molecule in each functional, in our DFT code, 8 runs (1 to 2 atoms): 4 to 16 s each on 8 vCPUs (AMD EPYC).", "a search for forms and paths with the learned potential PET-OMat-S 1.0, which only proposes structures (107 atoms): 517 s on 8 vCPUs (AMD EPYC).", "a stretch of the search for the lowest path, which is many r²SCAN relaxations and elastic bands, in our DFT code (107 atoms): 233 s on one H100.", "a search for single sites' forms with the learned potential PET-OMat-S 1.0, which only proposes structures, 2 runs (107 to 108 atoms): 47 to 233 s each on 4 vCPUs (AMD EPYC).", "r²SCAN relaxations of one site, in our DFT code, 2 runs (107 to 108 atoms): 32 to 225 s each on 8 vCPUs (AMD EPYC, AMD EPYC 9755)."]}